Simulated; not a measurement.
{"formula": "Ba21Si2O5", "space_group": "Fd-3m", "property": "magnetic ground state among collinear orders", "method": {"name": "r²SCAN", "program": "dft", "known_error": "On metals with no moment on V to Ni or in an f shell in our tests, it told rightly whether a magnet has a net moment or is an antiferromagnet in 4 of 7, gave moments to 7 of 18 that have no magnetic order, and made weak magnets' moments several times too large. Its competing phases and elements may have used any of our builds. Put on one zero, their energies agreed within 0.13 meV per atom in nine of ten, but about one magnetic run in fifty ended in another state."}, "notes": ["The moments are spins alone, and a site's is that within a sphere whose radius is about 0.4 of its atom's shortest bond.", "A label such as Ba1 counts that element's sites, in the structure's order."], "caution": "Some of these results are doubtful; see the notes after them.", "values": {"magnetic_order": "antiferromagnetic", "kind_of_order_is_decided_in_this_method": true, "net_moment_μB_per_formula_unit": 0.0, "site_moments_μB": {"Ba1": [0.2, -0.2], "Ba2": [0.07, -0.07, 0.0], "Ba3": [0.04, -0.04]}}, "structure": {"origin_choice": 2, "cell": {"a": 21.184}, "sites": [["Ba", "8a", 0.125, 0.125, 0.125], ["Ba", "16c", 0, 0, 0], ["Ba", "48f", 0.4996, 0.125, 0.125], ["Ba", "96g", 0.0498, 0.0498, 0.3306], ["Si", "16d", 0.5, 0.5, 0.5], ["O", "8b", 0.375, 0.375, 0.375], ["O", "32e", 0.2836, 0.2836, 0.2836]], "relaxed_in": "r²SCAN", "starting_structure": "a calculated one from the Open Quantum Materials Database"}, "ground_state": {"method": "r²SCAN", "program": "dft", "energy_above_hull_meV_per_atom": 40}, "notes_on_the_results": {"notes": ["By their coarse meshes of k-points, the list's energies can be several meV off.", "Spins are opposed in half of the Ba1–Ba1 pairs at 9.17 Å. The spins form alternating (110) layers, 7.5 Å apart. Only some starts reach its moments, and DFT often gives such a metal moments that the real one lacks, so this one's may not be real.", "This is the lowest state found from six collinear starts. The list's distances and energies, per magnetic atom, are from rougher runs with fewer k-points, on the structure relaxed from parallel spins. With the two compared states relaxed and with the full k-points, this state lies 275 meV per magnetic atom below parallel spins. The list leaves out further states, from −153 up. The atoms that count as magnetic here are 5% of the Ba.", "In its magnetic order, a distortion shifts atoms by up to 0.05 Å, which is averaged out in the structure that is given."]}}